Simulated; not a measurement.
{"formula": "AuF4", "space_group": "Fdd2", "property": "phonon spectrum", "method": {"name": "harmonic phonons by finite displacements in r²SCAN", "program": "The DFT code for the forces and phonopy 4.13 for the dynamical matrices, with our own scripts for the force constants, their interpolation and the sums", "known_error": "In our tests of r²SCAN on magnetic insulators, mostly with a U, the highest optical frequency at Γ, without any longitudinal shift, was typically 1% from the measured one and at worst 35% (17 crystals), and the entropy, which lacks the spins' part, up to 22% too low (4). Those tests had phonopy's usual interpolation, and not this one, which hasn't been tested against measurement. It's least sure for the softest sound waves, which it can make too stiff or too soft, and so for the displacements, above all in layers, chains or molecules."}, "notes": ["The force constants are from frozen waves at 8 distinct wavevectors, on a superlattice that is at least 11 Å across.", "Its magnetic state has less symmetry than its space group, as has any distortion that comes with it, which can split modes, and where it makes two kinds of one named point, the softer is listed.", "The LO–TO splitting is from Born charges and ε∞ found by perturbation theory with PBEsol+U, on the crystal as relaxed in PBEsol+U, with a U of 2.5 eV on Au, so the longitudinal modes and the highest frequency are less sure than the rest.", "The optical frequencies at Γ are without the shift of the longitudinal modes.", "The sums over the modes are given whether or not the crystal survives to each temperature, and leave out anharmonicity, thermal expansion and the spins' part.", "An instability between the calculated wavevectors could be missed, as could a weak one to a uniform strain.", "The Debye temperature is that of a Debye spectrum with the same mean frequency, and can lie far from the usual one, which rests on the sound waves.", "Wavevectors q are in the reciprocal axes of the conventional cell. After ≡ comes the shortest equivalent one.", "The values leave out spin–orbit coupling.", "The remaining notes are on the crystal's structure and ground state.", "r²SCAN can choose the wrong magnetic order, or give one to a crystal that really has none."], "caution": "Some of these results are doubtful; see the notes after them.", "structure": {"cell": {"a": 9.63, "b": 10.308, "c": 5.6}, "sites": [["Au", "8a", 0, 0, 0], ["F", "16b", 0.115, 0.0765, 0.2564], ["F", "16b", 0.116, 0.0756, 0.7658]], "relaxed_in": "r²SCAN", "starting_structure": "a calculated one from the Alexandria database"}, "values": {"has_imaginary_modes": false, "highest_frequency_cm-1": 645, "optical_frequencies_at_gamma_cm-1": [74, 76, 85, 87, 110, 119, 148, 169, 183, 192, 198, 200, 228, 229, 241, 298, 304, 309, 316, 472, 475, 489, 505, 620, 620, 624, 636], "highest_longitudinal_frequency_at_gamma_cm-1": 645, "frequencies_at_zone_boundary_cm-1": {"q = (1, 0, 0)": [28, 29, 69, 70, 78, 79, 88, 90, 128, 129, 152, 154, 202, 203, 222, 224, 235, 236, 288, 292, 329, 331, 470, 473, 506, 508, 623, 625, 629, 632], "q = (1/2, 1/2, 1/2)": [28, 45, 68, 76, 83, 87, 94, 106, 119, 146, 156, 181, 192, 199, 208, 224, 232, 235, 284, 303, 312, 329, 474, 476, 494, 509, 618, 619, 628, 639], "q = (0, 1, 0)": [35, 35, 72, 74, 83, 84, 106, 107, 142, 143, 163, 164, 191, 192, 215, 217, 232, 233, 288, 292, 328, 330, 470, 473, 505, 506, 620, 622, 627, 630], "q = (0, 0, 1) ≡ (1, 1, 0)": [51, 51, 54, 55, 76, 78, 106, 107, 109, 110, 170, 170, 199, 201, 221, 223, 235, 236, 300, 303, 309, 314, 474, 475, 495, 500, 624, 625, 630, 631]}, "dispersion_cm-1": {"(ζ, 0, 0)": {"ζ = 0": [0, 0, 0, 74, 76, 85, 89, 110, 119, 148, 169, 183, 193, 199, 201, 228, 234, 241, 298, 304, 309, 316, 472, 484, 489, 505, 620, 623, 630, 636], "ζ = 1/2*": [15, 31, 47, 66, 71, 88, 97, 103, 110, 139, 159, 179, 198, 200, 207, 230, 232, 239, 291, 297, 321, 325, 471, 477, 498, 508, 622, 624, 628, 635], "ζ = 1": [28, 29, 69, 70, 78, 79, 88, 90, 128, 129, 152, 154, 202, 203, 222, 224, 235, 236, 288, 292, 329, 331, 470, 473, 506, 508, 623, 625, 629, 632]}, "(0, ζ, 0)": {"ζ = 0": [0, 0, 0, 74, 76, 86, 88, 110, 119, 148, 169, 183, 193, 198, 200, 229, 235, 241, 298, 304, 309, 317, 475, 481, 489, 505, 620, 623, 627, 636], "ζ = 1/2*": [20, 32, 48, 68, 83, 90, 97, 108, 126, 148, 163, 183, 187, 196, 204, 226, 232, 238, 292, 296, 319, 326, 472, 476, 496, 507, 620, 623, 626, 633], "ζ = 1": [35, 35, 72, 74, 83, 84, 106, 107, 142, 143, 163, 164, 191, 192, 215, 217, 232, 233, 288, 292, 328, 330, 470, 473, 505, 506, 620, 622, 627, 630]}, "(0, 0, ζ)": {"ζ = 0": [0, 0, 0, 74, 76, 85, 87, 110, 119, 148, 169, 183, 193, 198, 201, 228, 229, 241, 298, 307, 309, 316, 472, 475, 491, 505, 620, 620, 624, 645], "ζ = 1/2*": [30, 36, 49, 78, 86, 89, 91, 113, 115, 142, 158, 187, 190, 202, 204, 230, 232, 233, 301, 304, 305, 312, 474, 475, 493, 505, 618, 619, 628, 643], "ζ = 1": [51, 51, 54, 55, 76, 78, 106, 107, 109, 110, 170, 170, 199, 201, 221, 223, 235, 236, 300, 303, 309, 314, 474, 475, 495, 500, 624, 625, 630, 631]}}, "density_of_states": {"bin_width_cm-1": 40, "percent_of_modes": [4, 11, 14, 7, 9, 15, 0, 9, 4, 0, 0, 7, 7, 0, 0, 13, 0]}, "mean_frequency_cm-1": 272, "mean_frequency_by_element_cm-1": {"Au": 158, "F": 300}, "debye_temperature_of_the_mean_frequency_K": 521, "widest_gap_cm-1": 139, "branch_groups": [{"branches": 18, "range_cm-1": [0, 241], "kinetic_energy_percent": {"F": 72, "Au": 28}}, {"branches": 4, "range_cm-1": [284, 331], "kinetic_energy_percent": {"F": 92}}, {"branches": 4, "range_cm-1": [470, 509], "kinetic_energy_percent": {"F": 96}}, {"branches": 4, "range_cm-1": [617, 645], "kinetic_energy_percent": {"F": 88, "Au": 12}}], "zero_point_energy_meV_per_atom": 50.5, "vibrational_free_energy_meV_per_atom": {"50 K": 50, "100 K": 46, "200 K": 30, "298 K": 6, "600 K": -109, "1000 K": -318}, "vibrational_entropy_J_per_K_mol_atoms": {"50 K": 3.9, "100 K": 9.9, "200 K": 20.2, "298 K": 28.0, "600 K": 43.7, "1000 K": 56.1}, "isochoric_heat_capacity_J_per_K_mol_atoms": {"50 K": 6.0, "100 K": 11.7, "200 K": 17.9, "298 K": 20.9, "600 K": 23.7, "1000 K": 24.5}, "isochoric_specific_heat_at_298_K_J_per_g_K": 0.382, "mean_on_site_force_constant_N_per_m": {"Au": 625, "F": 140}, "rms_displacement_along_one_axis_at_298_K_Å": {"Au": 0.113, "F": 0.157}, "rms_displacement_along_one_axis_at_0_K_Å": {"Au": 0.035, "F": 0.071}, "rms_displacement_by_axis_at_298_K_Å": {"Au": {"a": 0.107, "b": 0.101, "c": 0.129}, "F": {"a": 0.16, "b": 0.157, "c": 0.153}}}, "ground_state": {"method": "r²SCAN", "program": "dft", "energy_above_hull_meV_per_atom": 39, "magnetic_order": "antiferromagnetic"}, "notes_on_the_results": {"notes": ["Those differ slightly, which adds to the error of any difference between the runs, and can by itself fail a check.", "For the interpolation, each force constant, apart from the dipoles' part, which is summed by Ewald's method, is shared among its pair's periodic images, with weights that fall as the seventh power of their distance, and the shares are then adjusted to meet Born and Huang's conditions of rotational invariance and zero stress. That leaves the modes at the superlattice's own wavevectors as they were calculated.", "The zone's boundary is listed only where a wave doubles the cell. The softest mode there has 63% of its kinetic energy on Au and 37% on F. F moves furthest.", "The forces are those of its calculated antiferromagnetic order at 0 K.", "The dispersion's lines are in the reciprocal axes of the conventional cell, and run from Γ up to the wave that doubles the primitive cell. A point with * is interpolated, which is least sure for the lowest branches, and can make a real mode imaginary, or an imaginary one real. At ζ = 0 the longitudinal modes have their shift for that direction. The moments make some equivalent directions unlike. Each line is only one of those, and its indices don't say which.", "The remaining notes are on the crystal's structure and ground state.", "In its magnetic order, a distortion strains the crystal by up to 0.2% and shifts atoms by up to 0.01 Å, which is averaged out in the structure that is given.", "Without a U, the gap in r²SCAN of a compound with moments on an open d shell can be several times too narrow."]}, "run_times": {"this_property": ["r²SCAN single point, 280 runs (spin-polarised): from 24 s (20 atoms, 256 k-points) to 1.9 min (40 atoms, 128 k-points) on 16 vCPUs, summing to 5.3 h.", "PBEsol+U single point, 10 runs (20 atoms, spin-polarised): from 11 s (18 k-points, light settings) to 23 s (32 k-points) on 4 vCPUs (AMD EPYC), summing to 2.8 min.", "PBEsol+U single point (20 atoms, 144 k-points, spin-polarised): 36 s on 16 vCPUs (AMD EPYC).", "PBEsol+U search for the lowest filling of the orbitals, 2 runs (20 atoms, 12 k-points, spin-polarised, light settings): 7 to 11 s each on 4 vCPUs (AMD EPYC).", "PBEsol+U single point, 2 runs (20 atoms, spin-polarised): 12 s (18 k-points, light settings) and 40 s (32 k-points) on 4 vCPUs (AMD EPYC).", "PBEsol+U relaxation (20 atoms, 72 k-points, spin-polarised, 8 steps): 35 s on 16 vCPUs (AMD EPYC).", "PBEsol+U single point with band energies, 3 runs (20 atoms, 144 k-points, spin-polarised): from 37 s (bands at 66 k-points) to 80 s (bands at 265 k-points) on 16 vCPUs, summing to 2.6 min.", "PBEsol+U DFPT permittivity and Born charges with their ground state (20 atoms, 144 k-points, further k-points of its own for the field's response, spin-polarised): 2.5 min on 16 vCPUs (AMD EPYC).", "phonopy, phonon spectrum and thermal properties from given force constants (10 atoms): 5 s on 4 vCPUs (AMD EPYC).", "phonopy, phonon spectrum and thermal properties from given force constants (10 atoms): 74 s on 1 vCPU (Intel Xeon).", "phonopy, phonon density of states from given force constants (10 atoms): 31 s on 1 vCPU (Intel Xeon).", "phonopy, phonon dispersion from given force constants (10 atoms): 1 s on 1 vCPU (Intel Xeon).", "Together these used 87 vCPU-hours."]}}